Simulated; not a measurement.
{"formula": "Sr3Al2As4", "space_group": "C2/c", "property": "barrier to an ion's migration", "of": {"ion": "As", "charge": -3, "mechanism": "vacancy", "path": "the easiest"}, "method": {"name": "r²SCAN+rVV10 in a supercell, on paths from nudged elastic bands in the learned potential PET-MAD", "program": "The DFT code, with UPET 0.3.1 and ASE 3.30 for the paths", "known_error": ""}, "notes": ["The barrier is the least energy, above the lowest form of one isolated vacancy, at which the hops that were found join into an endless path. The energy to make the vacancy, its binding to other defects, and zero-point motion are left out.", "The potential's own figures come from structures that the learned potential PET-MAD relaxed and DFT didn't. The potential was trained on r²SCAN, and has no notion of charge.", "Within one search, any second potential only recalculates the energies, with no atom moved, and its figures aren't given here.", "An element's sites are numbered in the order in which the structure lists them.", "The search follows a limited number of forms and hops, and can miss a lower path.", "Fixed settings of the search for hops, unless a run says otherwise: BFGS relaxes the defect's forms to 0.015 eV/Å or for 150 steps, whichever comes first. Each hop is first relaxed halfway along, in up to 5 of the roomiest ways past the atoms in between. Only hops that may bear on a barrier, and a few more, get a band, by one of those ways. Another way gets one only if its middle lies below that band's top, so a lower way can be missed. A band starts with 5 to 9 images between its ends, and has springs of 1 eV/Å² and the improved tangent. FIRE moves it to 0.3 eV/Å or for 25 steps, and then, with its top image climbing and looser limits for the others, to 0.04 eV/Å or for 80 steps. A band that passes a resting place is split there. A top image that hasn't settled is then moved on its own, by BFGS. A hop is given up if its ends relax to other places, if over 0.12 eV/Å is left on its top image, or if an atom jumps over 2.2 Å between images. In a larger cell BFGS relaxes each form and saddle to 0.01 eV/Å or for 110 steps, with a saddle kept from moving along its unstable mode, or along its band if none is found. It counts as lost there if its fastest atom's distance to one of its 4 nearest neighbours changes by over 0.3 Å. Any band still running 120 minutes into the search is stopped, and so is any relaxation at 180 minutes.", "Fixed settings of the denser bands in PET-MAD: up to 12 hops that still have no saddle, and may decide the easiest path or the barrier that was asked for, get such bands from two starts, and keep the lower. Those have 7 to 35 images between their ends, whatever number the run has set, and springs of 5 eV/Å². FIRE moves them whole for up to 250 steps, and only then do their top images climb, by BFGS. They are given up 220 minutes into the search, and in this potential the search's other two limits on time are 180 minutes longer than usual.", "Fixed settings of DFT's correction of a hop: it takes up to 10 quasi-Newton steps, which start from the potential's force constants and move no atom over 0.2 Å. They end once the next is predicted to change the energy by under 0.02 eV, or 0.06 after the last that is allowed, and that change is added. A saddle whose first forces reach 0.15 eV/Å (rms) is also tested by a step off it, if any step is left.", "The remaining notes are on the crystal's structure and ground state.", "The gap in r²SCAN+rVV10 is typically 20 to 30% too narrow, by our tests."], "caution": "Some of these results are doubtful; see the notes after them.", "structure": {"cell": {"a": 13.5, "b": 10.442, "c": 6.806, "beta": 90.48}, "sites": [["Sr", "4e", 0, 0.0982, 0.25], ["Sr", "8f", 0.1221, 0.3704, 0.5381], ["Al", "8f", 0.205, 0.1234, 0.9189], ["As", "8f", 0.116, 0.3245, 0.0245], ["As", "8f", 0.159, 0.0822, 0.5741]], "relaxed_in": "r²SCAN+rVV10", "starting_structure": "a calculated one from the Materials Project"}, "values": {"barrier_eV": 0.89, "path_crosses_the_crystal": "along c", "hops_calculated_in_DFT": [{"between": "As2 and As2", "length_Å": 3.81, "direction": "in the bc plane", "saddle_above_the_lowest_form_eV": 0.89}], "energy_above_the_lowest_form_eV": {"As2": 0.0, "As1": 0.68}, "neighbours_of_the_moving_ion": {"at_the_limiting_saddle": "1 Al at 2.33 Å and 3 Sr at 2.92 to 3.24 Å", "nearest_other_atom_there": "Al at 3.26 Å", "nearest_Al_there_had_they_not_moved": "2.02 Å", "nearest_Al_when_it_is_on_its_lattice_site": "2 at 2.47 Å"}, "by_the_learned_potential_alone": {"barrier_without_size_correction_eV": null, "energies_along_the_limiting_hop_without_size_correction_eV": [0.0, 0.24, 0.87, 1.4, 1.58, 1.73, 1.16, 0.27, 0.01], "limiting_hop_bows_by_Å": 0.5}}, "ground_state": {"method": "r²SCAN+rVV10", "program": "dft", "energy_above_hull_meV_per_atom": 0, "magnetic_order": "none"}, "notes_on_the_results": {"notes": ["The supercell has 72 atoms and repeats every 12.5 Å, with the crystal's lattice held. The vacancy is made by removing As³⁻, against a uniform background charge, so no polaron goes with it. A real vacancy may take a lower charge than that.", "As the potential relaxes it in this supercell, without DFT, the vacancy is lowest at As2. It is 0.15 eV higher at As1. As DFT relaxed As2, an atom moved 1.0 Å, so its energy may be another form's.", "The barrier isn't corrected for the strain between the defect and its periodic copies, which is often worth 0.1 eV. The potential's correction, from a cell of 288 atoms (19.1 Å), wasn't applied, since the potential misses r²SCAN+rVV10's energy for a form or saddle here by over 0.2 eV. With the larger cell's energies, the potential's own barrier would go from 1.73 to 1.31 eV. No elastic band was run there, and its forms and saddles were only relaxed again, so one of them may have turned into another. By a sum over point charges, the charge's interaction with its copies makes the barrier too high by about 1.0 eV divided by the static permittivity, which wasn't calculated.", "On the potential's vacancy and saddle, r²SCAN+rVV10 found forces of 0.25 eV/Å (rms). Relaxing them in r²SCAN+rVV10 moved atoms by up to 0.98 Å. That took 7 steps for the vacancy and 7 steps for the saddle.", "Of 21 candidate hops, the potential has a finished band for 9. With no correction for the cell's size, it has the limiting hop's top at 1.73 eV. The lowest hops that this calculation left to the potential are one from As1 to As1, of 4.40 Å along [1 0 −2], with its top at 2.11 eV; one from As2 to As1, of 4.02 Å, at 2.24 eV; one from As2 to As1, of 4.12 Å, at 2.56 eV. Those with no finished band include one from As2 to As1, of 4.54 Å, whose roughly relaxed middle lies at 3.29 eV.", "Joining hops into one network in all three directions takes 2.53 eV, by a calculation that rests partly on structures which only the potential relaxed.", "The potential's own barrier has no value, since the top of a hop that may decide the barrier changes from 1.73 to 1.31 eV between supercells of 72 and 288 atoms. Taken as they stand, its energies give 1.73 eV in this supercell."]}, "run_times": {"this_property": ["The learned potential PET-MAD, relaxations and nudged elastic bands for a vacancy's hops, then single points of the smaller cell in PET-OMat (71 atoms, at least 9 paths, minima and saddles relaxed again with 287 atoms): 4.6 min on 16 vCPUs (Intel Xeon).", "The learned potential PET-MAD, finite-difference Hessian to precondition DFT's steps, 3 runs (71 atoms): 46 to 49 s each on 4 vCPUs (AMD EPYC), summing to 2.4 min.", "r²SCAN+rVV10 single point, 23 runs (71 atoms, 1 k-point, charged cell): 11 to 21 s each on 16 vCPUs (AMD EPYC), summing to 5.7 min.", "Together these used 2.9 vCPU-hours."]}}